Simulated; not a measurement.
{"material": "amorphous Ga₀.₈Zr₀.₂O₁.₆ on GaN", "family": "amorphous insulators on GaN and silicon carbide", "design": {"channel": "GaN", "host": "Ga", "guest": "Zr", "share": 0.2, "nitrogen": 0}, "what": "one cell of amorphous Ga₀.₈Zr₀.₂O₁.₆", "formula": "Ga36Zr9O72", "method": "Quenched from the melt with the learned potential PET-MAD, which also gave the vibrations, and relaxed with its cell in r²SCAN (our DFT code). The gap with vibrations is from one snapshot, so its difference from the gap at rest is noisy. A gap is at Γ. It passes over one filled level for every 20 anions, and up to as many empty ones that are spread over fewer than ten atoms. The optical permittivity is from r²SCAN in VASP.", "check_against_measurements": {"summary": "Barriers for holes were compared with 18 photoemission values from three groups, mostly of simple oxides on GaN. A change of insulator within one group's values was 0.63 eV off, against 1.03 eV for predicting no change, but among the metal oxides alone it was hardly better than predicting no change. Barriers for electrons failed the same check (1.6 eV off, no better than no change), and oxynitrides, the interface's own dipole and the other properties are unchecked.", "properties": {"barrier for holes": {"bar": "missed, with an error in a change of 0.63 eV, where 0.5 was allowed and predicting no change gives 1.03", "least_change_taken_as_resolved": "0.65 eV"}}, "failed": {"barrier for electrons": "an error in a change of 1.63 eV, against a bar of 0.50 and 1.60 for predicting no change"}}, "known_limit": "Against 12 measured cases on GaN and SiC, ten of this method's conduction edges were within about 0.8 eV, as often high as low. MgO's was about 3 eV too low, and that of an oxide of Al and Ti 1.5 eV too high. So a change in the barrier for electrons between insulators was no better than predicting none.", "caveats": ["By our own rule, a cell is partly crystallised if its cations' strongest Bragg peak is over half a perfect crystal's. Glassy ones have 0.15 to 0.4 of it, and some lie between.", "The hybrid's gaps of these glasses can miss those of real films by about 2 eV either way. Silica's is 9.9 eV against a measured 8.9 (Afanas'ev and Stesmans, 2000), and MgO's barriers on GaN are 2.3 eV for holes and 0.1 for electrons, against a measured 1.2 and 2.8 (Supardan and colleagues, 2019)."], "quench_ps": 13.8, "partly_crystallised": false, "density_g_cm3": 5.088, "optical_permittivity_zz": 3.644, "gap_ev": {"r2scan": 2.971, "hse06": 4.073, "dielectric_dependent_pbe0": 5.053, "dielectric_dependent_pbe0_with_vibrations": 4.881}, "cations": {"Ga": {"anions_around": 4.472, "median_bond_angstrom": 1.89}, "Zr": {"anions_around": 6.667, "median_bond_angstrom": 2.121}}, "largest_force_left_ev_angstrom": 0.063, "structure_from_learned_potential": {"lattice_angstrom": [[11.381, 0.0, 0.0], [0.0, 11.381, 0.0], [0.0, 0.0, 11.381]], "sites_fractional": [["O", 0.4813, 0.5169, 0.9007], ["O", 0.7807, 0.7605, 0.7863], ["O", 0.6106, 0.3605, 0.7395], ["O", 0.105, 0.7614, 0.4248], ["Ga", 0.9879, 0.2537, 0.7785], ["O", 0.1115, 0.4036, 0.1533], ["O", 0.5789, 0.3264, 0.2817], ["Ga", 0.4521, 0.2687, 0.6775], ["Ga", 0.9713, 0.3907, 0.2485], ["Ga", 0.1994, 0.5374, 0.1511], ["O", 0.9199, 0.7426, 0.9859], ["Ga", 0.8346, 0.3524, 0.9597], ["Ga", 0.6961, 0.0331, 0.9862], ["O", 0.5824, 0.5106, 0.136], ["Ga", 0.4804, 0.721, 0.5995], ["O", 0.7733, 0.6737, 0.1643], ["Ga", 0.0712, 0.5196, 0.7062], ["Ga", 0.5888, 0.257, 0.1356], ["Ga", 0.1121, 0.5762, 0.4268], ["Ga", 0.9444, 0.0159, 0.6652], ["O", 0.0238, 0.5829, 0.5654], ["O", 0.9728, 0.6283, 0.7823], ["O", 0.738, 0.5321, 0.3389], ["O", 0.7558, 0.1856, 0.384], ["Ga", 0.9037, 0.8556, 0.0987], ["Ga", 0.3592, 0.9014, 0.0435], ["O", 0.3079, 0.0293, 0.9439], ["O", 0.1852, 0.5605, 0.8292], ["O", 0.7779, 0.5207, 0.9474], ["O", 0.5313, 0.79, 0.7344], ["O", 0.9907, 0.9855, 0.0623], ["Ga", 0.2472, 0.8105, 0.49], ["O", 0.2246, 0.4606, 0.5001], ["Zr", 0.9453, 0.8895, 0.4182], ["Zr", 0.9272, 0.1885, 0.433], ["O", 0.1138, 0.9733, 0.3117], ["Ga", 0.5313, 0.8, 0.8912], ["Ga", 0.0364, 0.0756, 0.1976], ["O", 0.4532, 0.2638, 0.8668], ["O", 0.964, 0.7975, 0.2406], ["O", 0.6513, 0.8638, 0.2919], ["O", 0.0245, 0.0973, 0.779], ["O", 0.3299, 0.3856, 0.7027], ["O", 0.7764, 0.9562, 0.4442], ["O", 0.8789, 0.1999, 0.611], ["Ga", 0.4251, 0.0721, 0.2429], ["Zr", 0.1565, 0.7871, 0.2392], ["O", 0.9919, 0.5513, 0.3039], ["O", 0.2437, 0.9603, 0.5441], ["O", 0.4698, 0.9576, 0.1403], ["O", 0.1512, 0.132, 0.0879], ["O", 0.5403, 0.7304, 0.4473], ["Zr", 0.3135, 0.4458, 0.8692], ["Ga", 0.1753, 0.068, 0.4359], ["Zr", 0.7231, 0.0292, 0.2779], ["O", 0.8397, 0.3295, 0.794], ["Zr", 0.0822, 0.7042, 0.9124], ["O", 0.6646, 0.3347, 0.0115], ["O", 0.747, 0.1484, 0.8914], ["O", 0.9302, 0.3701, 0.4163], ["O", 0.3335, 0.0919, 0.3753], ["Ga", 0.3904, 0.0408, 0.5344], ["Ga", 0.4663, 0.6067, 0.0517], ["O", 0.1251, 0.8621, 0.8825], ["Ga", 0.6818, 0.8821, 0.7249], ["O", 0.3977, 0.7609, 0.9687], ["O", 0.0061, 0.0385, 0.5054], ["O", 0.4427, 0.5399, 0.3592], ["O", 0.0908, 0.3569, 0.7], ["O", 0.8658, 0.725, 0.4419], ["O", 0.7076, 0.7901, 0.5913], ["O", 0.9911, 0.2982, 0.9468], ["O", 0.4996, 0.5555, 0.6143], ["O", 0.9981, 0.2253, 0.2593], ["Ga", 0.1148, 0.2827, 0.0463], ["Ga", 0.5829, 0.4875, 0.2988], ["Ga", 0.6384, 0.8633, 0.4626], ["Ga", 0.5701, 0.3813, 0.8933], ["O", 0.9573, 0.8584, 0.6135], ["O", 0.4917, 0.7122, 0.1799], ["Ga", 0.7854, 0.6785, 0.9192], ["Ga", 0.4324, 0.705, 0.3307], ["O", 0.6329, 0.7161, 0.9904], ["Ga", 0.6412, 0.7827, 0.152], ["O", 0.5819, 0.1716, 0.6206], ["Ga", 0.8115, 0.46, 0.4675], ["O", 0.3234, 0.6947, 0.5654], ["O", 0.1309, 0.672, 0.0843], ["O", 0.8515, 0.4018, 0.133], ["Ga", 0.6365, 0.4761, 0.6295], ["Zr", 0.7366, 0.1905, 0.7204], ["O", 0.3153, 0.816, 0.335], ["Ga", 0.3591, 0.1796, 0.9747], ["O", 0.7821, 0.543, 0.6069], ["O", 0.7502, 0.9132, 0.0952], ["Zr", 0.8707, 0.7054, 0.6304], ["O", 0.7783, 0.0119, 0.6998], ["O", 0.454, 0.3376, 0.5114], ["O", 0.3326, 0.1692, 0.6232], ["O", 0.2463, 0.3017, 0.9515], ["Ga", 0.7418, 0.5196, 0.1085], ["O", 0.2166, 0.6118, 0.2932], ["O", 0.6112, 0.9422, 0.8795], ["O", 0.3264, 0.5181, 0.0553], ["Ga", 0.1401, 0.9917, 0.9818], ["O", 0.2133, 0.8935, 0.1092], ["Ga", 0.8638, 0.6537, 0.299], ["Ga", 0.2125, 0.3074, 0.5857], ["O", 0.4332, 0.1989, 0.1215], ["O", 0.6827, 0.3721, 0.5106], ["O", 0.1295, 0.2187, 0.4779], ["Zr", 0.5896, 0.2339, 0.4439], ["O", 0.9022, 0.0282, 0.2878], ["O", 0.511, 0.9397, 0.543], ["O", 0.6771, 0.1226, 0.125], ["O", 0.5588, 0.0932, 0.3347], ["Ga", 0.386, 0.488, 0.5086]]}, "structure_after_r2scan": {"lattice_angstrom": [[11.534, 0.22, -0.31], [0.22, 11.401, -0.108], [-0.31, -0.108, 11.14]], "sites_fractional": [["O", 0.4738, 0.5131, 0.9044], ["O", 0.7824, 0.7668, 0.791], ["O", 0.6105, 0.3578, 0.7503], ["O", 0.1085, 0.7641, 0.4347], ["Ga", 0.9936, 0.2539, 0.7667], ["O", 0.123, 0.3956, 0.1673], ["O", 0.578, 0.3328, 0.2892], ["Ga", 0.4566, 0.2738, 0.6769], ["Ga", 0.9793, 0.3865, 0.2519], ["Ga", 0.2005, 0.5325, 0.1574], ["O", 0.9165, 0.7377, 0.9925], ["Ga", 0.8692, 0.3901, 0.9482], ["Ga", 0.6876, 0.0371, 0.9855], ["O", 0.5747, 0.5266, 0.1428], ["Ga", 0.4984, 0.7117, 0.5937], ["O", 0.7653, 0.662, 0.1652], ["Ga", 0.0702, 0.5151, 0.709], ["Ga", 0.577, 0.2585, 0.1414], ["Ga", 0.1134, 0.5801, 0.4306], ["Ga", 0.9448, 0.0136, 0.671], ["O", 0.0268, 0.5849, 0.568], ["O", 0.9662, 0.6173, 0.7883], ["O", 0.737, 0.5214, 0.3472], ["O", 0.7599, 0.1808, 0.3911], ["Ga", 0.9013, 0.8611, 0.0977], ["Ga", 0.3364, 0.9031, 0.0324], ["O", 0.2897, 0.0316, 0.9302], ["O", 0.1832, 0.5633, 0.8304], ["O", 0.7655, 0.5242, 0.9394], ["O", 0.5367, 0.7888, 0.7306], ["O", 0.9784, 0.9876, 0.0513], ["Ga", 0.2546, 0.806, 0.4949], ["O", 0.227, 0.4571, 0.493], ["Zr", 0.9483, 0.8839, 0.4214], ["Zr", 0.9348, 0.1786, 0.4289], ["O", 0.1165, 0.9754, 0.3056], ["Ga", 0.5226, 0.8107, 0.8879], ["Ga", 0.033, 0.0735, 0.1879], ["O", 0.4548, 0.2578, 0.8664], ["O", 0.9643, 0.7985, 0.2414], ["O", 0.6448, 0.8697, 0.286], ["O", 0.0311, 0.0926, 0.8033], ["O", 0.3333, 0.3919, 0.7001], ["O", 0.7804, 0.9506, 0.4425], ["O", 0.8992, 0.184, 0.6281], ["Ga", 0.4244, 0.0722, 0.2401], ["Zr", 0.1529, 0.7886, 0.2365], ["O", 0.9912, 0.5448, 0.3082], ["O", 0.261, 0.9583, 0.5472], ["O", 0.4531, 0.9619, 0.1264], ["O", 0.1337, 0.131, 0.0729], ["O", 0.5439, 0.7338, 0.4396], ["Zr", 0.3109, 0.4449, 0.8721], ["Ga", 0.1847, 0.0619, 0.4334], ["Zr", 0.7248, 0.0284, 0.2771], ["O", 0.8436, 0.3266, 0.7952], ["Zr", 0.075, 0.7061, 0.9142], ["O", 0.6548, 0.3474, 0.0367], ["O", 0.7219, 0.1554, 0.8906], ["O", 0.9322, 0.3609, 0.4202], ["O", 0.3375, 0.0876, 0.3746], ["Ga", 0.401, 0.0418, 0.5351], ["Ga", 0.4534, 0.6134, 0.0481], ["O", 0.1071, 0.8621, 0.8722], ["Ga", 0.6781, 0.8873, 0.7237], ["O", 0.3912, 0.765, 0.9536], ["O", 0.0146, 0.0289, 0.5122], ["O", 0.4389, 0.5438, 0.358], ["O", 0.0954, 0.3525, 0.6925], ["O", 0.867, 0.7233, 0.4415], ["O", 0.7091, 0.7902, 0.5895], ["O", 0.0188, 0.3335, 0.9293], ["O", 0.5183, 0.5509, 0.611], ["O", 0.9936, 0.2215, 0.2558], ["Ga", 0.1276, 0.2864, 0.0449], ["Ga", 0.5797, 0.4937, 0.3041], ["Ga", 0.6408, 0.8651, 0.4573], ["Ga", 0.5662, 0.3744, 0.903], ["O", 0.9562, 0.8551, 0.622], ["O", 0.4812, 0.7241, 0.1741], ["Ga", 0.778, 0.6844, 0.9252], ["Ga", 0.4282, 0.7068, 0.3254], ["O", 0.6288, 0.7244, 0.9875], ["Ga", 0.6361, 0.7758, 0.1525], ["O", 0.5822, 0.1701, 0.6219], ["Ga", 0.8138, 0.4469, 0.4774], ["O", 0.3398, 0.6827, 0.5581], ["O", 0.1255, 0.663, 0.0852], ["O", 0.8665, 0.4124, 0.1206], ["Ga", 0.6518, 0.4682, 0.6448], ["Zr", 0.7375, 0.1904, 0.7231], ["O", 0.311, 0.8165, 0.3378], ["Ga", 0.3606, 0.1716, 0.9655], ["O", 0.7868, 0.5415, 0.6133], ["O", 0.7486, 0.9167, 0.0965], ["Zr", 0.8692, 0.7056, 0.634], ["O", 0.7815, 0.0117, 0.7073], ["O", 0.4629, 0.3444, 0.5116], ["O", 0.3391, 0.1758, 0.6172], ["O", 0.2531, 0.3005, 0.9517], ["Ga", 0.7263, 0.5031, 0.1028], ["O", 0.2119, 0.6141, 0.2997], ["O", 0.6026, 0.9484, 0.8744], ["O", 0.3227, 0.5204, 0.0594], ["Ga", 0.1081, 0.0132, 0.9405], ["O", 0.2036, 0.8796, 0.1033], ["Ga", 0.8587, 0.6417, 0.3017], ["Ga", 0.217, 0.3085, 0.5786], ["O", 0.4264, 0.2008, 0.1221], ["O", 0.7057, 0.3504, 0.5389], ["O", 0.13, 0.2105, 0.476], ["Zr", 0.5948, 0.2357, 0.4469], ["O", 0.904, 0.03, 0.2898], ["O", 0.5289, 0.9481, 0.5482], ["O", 0.6658, 0.1236, 0.1264], ["O", 0.5603, 0.0964, 0.3339], ["Ga", 0.3859, 0.4951, 0.5103]]}, "run_times": ["r²SCAN and HSE06 on the channel's crystal in our DFT code (4 atoms): 11 s on 16 vCPUs (Intel Xeon).", "melt, quench and vibrations of the glass with PET-MAD, 6 runs (117 atoms): 2,547 to 2,969 s each on 4 vCPUs (AMD EPYC).", "r²SCAN relaxation of the glass in our DFT code, 6 runs (117 atoms): 190 to 483 s each on 16 vCPUs (AMD EPYC, Intel Xeon).", "levels of the glass in our DFT code, once with HSE06 and twice with dielectric-dependent PBE0, 6 runs (117 atoms): 322 to 690 s each on 16 vCPUs (AMD EPYC, Intel Xeon).", "melt and quench of the insulator on the channel with PET-MAD, 10 runs (294 atoms): 1,564 to 2,361 s each on 16 vCPUs (AMD EPYC).", "r²SCAN relaxation of the stack in our DFT code, 10 runs (384 atoms): 300 to 1,093 s each on 16 vCPUs (AMD EPYC, Intel Xeon)."]}